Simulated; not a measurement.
{"formula": "Fe2Ni5Pt4", "space_group": "C2/m", "property": "magnetic moments under pressure", "method": {"name": "r²SCAN, from cells of slightly less and more volume with the shape and atoms relaxed, at 0 K", "program": "dft", "known_error": "In our tests of r²SCAN on three strongly magnetic metals, the net moment's fall with pressure was within 12% of the measured one in two of them, but three times too small in YFe₂, and in 29 crystals whose d ln m/d ln V was 1 or more, another meta-GGA found no magnetic order in half, and typically differed by a factor of two in the rest."}, "notes": ["The values leave out spin–orbit coupling.", "The remaining notes are on the crystal's structure and ground state.", "r²SCAN puts the magnetic metals Cr, Fe and Co too low in energy beside many of their compounds, so one that has been made can seem unstable, most of all where that element is among its competing phases.", "r²SCAN can give a metal moments that are too large, or that the real one lacks, and can choose the wrong order."], "structure": {"cell": {"a": 13.42, "b": 3.725, "c": 5.767, "beta": 103.47}, "sites": [["Fe", "4i", 0.0984, 0, 0.4491], ["Ni", "2a", 0, 0, 0], ["Ni", "4i", 0.2719, 0, 0.3756], ["Ni", "4i", 0.3631, 0, 0.8102], ["Pt", "4i", 0.183, 0, 0.9036], ["Pt", "4i", 0.4584, 0, 0.2677]], "relaxed_in": "r²SCAN", "starting_structure": "a calculated one from the Alexandria database"}, "values": {"log_moment_slope_with_log_volume": 0.6, "hydrostatic_bulk_modulus_GPa": 221}, "ground_state": {"method": "r²SCAN", "program": "dft", "energy_above_hull_meV_per_atom": 63, "magnetic_order": "ferromagnetic"}, "notes_on_the_results": {"notes": ["With 2% less and more volume (steps of 0.02 in ln V), and the shape and atoms relaxed, in the same magnetic order, the pressure changes by +4.65 and −4.21 GPa, which is a bulk modulus of 221 GPa. Each 1% of volume changes a by 0.32%, b by 0.30% and c by 0.41%, and the angles too.", "The integral of the spin density's size, which is 1.20 μB per atom, changes by −1.26% when squeezed and by +1.13% when stretched, so d ln m/d ln V is 0.60. The net moment changes by −0.128 and +0.109 μB per formula unit."]}, "run_times": {"this_property": ["r²SCAN relaxation in a fixed cell, 9 runs (11 atoms, 720 k-points, spin-polarised): from 75 s to 2.1 min (both of those: 2 steps) on 16 vCPUs (Intel Xeon), summing to 15 min."]}}